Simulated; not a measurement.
{"formula": "Y2Pt2Zn15", "space_group": "R-3m", "property": "relaxed structure and formation energy", "method": {"name": "r²SCAN", "program": "dft", "known_error": "On alloys and other crystals with few anions or none in our tests, it missed measured formation enthalpies by 0.05 eV per atom and volumes by 1.5% on average. Its competing phases and elements may have used any of our builds. Put on one zero, their energies agreed within 0.13 meV per atom in nine of ten, but about one magnetic run in fifty ended in another state."}, "notes": ["A learned potential took the relaxation's first steps, and DFT finished it. No distortion of lower symmetry was looked for, except any that an order of spins or orbitals brings, so the crystal may be unstable against one.", "The values with spin–orbit coupling rest on a further run, with no atom moved. All the others leave it out.", "The hull is built from a list of measured and predicted phases of these elements, in the same method. Most of those were relaxed by a learned potential and then loosely by DFT, which in a few left the potential's cell as it was.", "In our tests the cohesive energies of 22 transition metals missed by 0.4 eV per atom on average, and a compound carries its elements' errors in proportion.", "The states at the Fermi level are averaged over about 0.1 eV.", "A label such as Zn1 counts that element's sites, in the structure's order.", "The formation energy is relative to hcp Y (ferromagnetic in r²SCAN, unlike the real metal; the moments lower that metal by about 40 meV per Y atom), fcc Pt and hcp Zn.", "Our list of phases has no other structure of this formula, so none was compared."], "values": {"formation_energy_eV_per_atom": -0.396, "energy_above_hull_meV_per_atom": 26, "cohesive_energy_eV_per_atom": 2.59, "band_gap_eV": 0.0, "states_at_fermi_level_per_eV_per_atom": 0.38, "unenhanced_sommerfeld_coefficient_mJ_per_K2_per_mol_of_atoms": 0.89, "density_g_per_cm3": 8.7, "volume_Å3_per_atom": 15.56, "magnetic_order": "none", "formation_energy_with_spin_orbit_eV_per_atom": -0.39, "band_gap_with_spin_orbit_eV": 0.0, "states_at_fermi_level_with_spin_orbit_per_eV_per_atom": 0.37, "dimensions_of_bonding": 3, "is_polar": false, "nearest_neighbours_Å": {"Zn–Zn": 2.53, "Pt–Zn": 2.66, "Y–Pt": 2.91}, "neighbours": {"Y": "1 Pt at 2.91 Å and 18 Zn at 3.16 to 3.40 Å", "Pt": "12 Zn (3 at 2.66, 3 at 2.76 and 6 at 2.94 Å), 1 Y at 2.91 Å and 1 Pt at 2.93 Å", "Zn1": "8 Zn (4 at 2.53 and 4 at 2.60 Å), 2 Pt at 2.66 Å and 2 Y at 3.39 Å [icosahedron]", "Zn2": "8 Zn at 2.53 to 2.74 Å, 2 Pt at 2.94 Å and 2 Y at 3.19 Å [distorted icosahedron]", "Zn3": "8 Zn at 2.55 to 2.74 Å, 1 Pt at 2.76 Å and 3 Y (1 at 3.16, 1 at 3.31 and 1 at 3.40 Å) [distorted icosahedron]"}, "lowest_mixture_of_other_formulas": [{"formula": "Y2Zn17", "space_group": "R-3m", "share_of_atoms": 0.619, "formation_energy_eV_per_atom": -0.283, "structure_is_from": "the Materials Project"}, {"formula": "YPt2Zn4", "space_group": "P4_2/mnm", "share_of_atoms": 0.281, "formation_energy_eV_per_atom": -0.72, "structure_is_from": "Alexandria"}, {"formula": "PtZn3", "space_group": "I4/mmm", "share_of_atoms": 0.1, "formation_energy_eV_per_atom": -0.441, "structure_is_from": "the Materials Project"}], "energy_above_that_mixture_meV_per_atom": 26}, "structure": {"cell": {"a": 8.891, "c": 12.952}, "sites": [["Y", "6c", 0, 0, 0.338], ["Pt", "6c", 0, 0, 0.1131], ["Zn", "9d", 0.5, 0, 0.5], ["Zn", "18f", 0.2864, 0, 0], ["Zn", "18h", 0.1635, 0.8365, 0.4855]], "relaxed_in": "r²SCAN", "before_relaxation": {"source": "a calculated one from the Alexandria database", "space_group": "R-3m", "cell": {"a": 8.968, "c": 13.213}, "sites": [["Y", "6c", 0, 0, 0.3357], ["Pt", "6c", 0, 0, 0.1119], ["Zn", "9d", 0.5, 0, 0.5], ["Zn", "18f", 0.2869, 0, 0], ["Zn", "18h", 0.1637, 0.8363, 0.4837]]}}, "notes_on_the_results": {"notes": ["No lower state came from starting with parallel spins."]}, "run_times": {"relaxation_and_ground_state": ["The learned potential PET-MAD, first guess at the structure, which DFT may not use (19 atoms): 9 s on 4 vCPUs (AMD EPYC).", "r²SCAN single point, 2 runs (19 atoms): 18 s (112 k-points, light settings) and 48 s (32 k-points, spin-polarised) on 4 vCPUs (Intel Xeon).", "r²SCAN single point, 3 runs (19 atoms): from 7 s (112 k-points, spin-polarised, light settings) to 12 s (400 k-points) on 16 vCPUs, summing to 30 s.", "r²SCAN relaxation (19 atoms, 175 k-points, 5 steps): 21 s on 16 vCPUs (Intel Xeon).", "r²SCAN single point with band energies (19 atoms, 175 k-points, bands at 98 k-points): 18 s on 16 vCPUs (AMD EPYC).", "r²SCAN single point with density of states (19 atoms, 80 k-points, 640-point k-mesh for the density of states): 10 s on 16 vCPUs (AMD EPYC).", "r²SCAN+SOC single point with density of states (19 atoms, 80 k-points, 640-point k-mesh for the density of states): 41 s on 16 vCPUs (AMD EPYC).", "Together these used 37 vCPU-minutes."]}}